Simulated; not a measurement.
{"formula": "Mn5Si3", "space_group": "P6_3/mcm", "property": "an error bar on a formation energy", "method": {"name": "BEEF-vdW's ensemble, starting from the crystal as relaxed in r²SCAN", "program": "VASP 6.6.1", "settings": {"compare": "elements"}, "run_in": "BEEF-vdW", "as_run": ["Energies in BEEF-vdW, by VASP. Each spread is one standard deviation over its ensemble of functionals, with the structures and densities held.", "The crystal was relaxed again in BEEF-vdW, from its ground state's magnetic order, and its volume fell by 1.3%."], "by_quantity": ["formation energy: BEEF-vdW, with its ensemble's spread"], "in_general": "The crystal, its elements and competing phases are relaxed in BEEF-vdW, which has an ensemble of variants (Wellendorff et al., 2012). All variants are GGAs with the same dispersion, so their spread misses shared errors. Of our 124 nonmagnetic compounds, 65% had a measured enthalpy within one spread. BEEF-vdW's formation enthalpies averaged 0.18 eV per atom too shallow for insulators, 0.12 for carbides, nitrides and borides, and about right for intermetallics. VASP gives the energies, their parts, forces and stresses, and ASE makes the ensemble's members from the parts. Our own scripts step the structures to their minima, take differences between phases, and work out the members' spread and shares."}, "notes": ["Energies in BEEF-vdW, by VASP. Each spread is one standard deviation over its ensemble of functionals, with the structures and densities held.", "It wasn't set against any competing phase.", "All the ensemble's functionals are GGAs, so its spread leaves out what a U or exact exchange would do to d or f electrons with moments. Our 124 test compounds had no moments."], "structure": {"cell": {"a": 6.961, "c": 4.822}, "sites": [["Mn", "4d", "1/3", "2/3", 0], ["Mn", "6g", 0.2429, 0, 0.25], ["Si", "6g", 0.5999, 0, 0.25]], "relaxed_in": "r²SCAN", "starting_structure": "a measured one from the Crystallography Open Database"}, "values": {"formation_energy_in_BEEF-vdW_in_eV_per_atom": -0.376, "spread_of_the_formation_energy_over_BEEF-vdW's_ensemble_in_eV_per_atom": 0.194}, "notes_on_the_results": {"notes": ["The crystal was relaxed again in BEEF-vdW, from its ground state's magnetic order, and its volume fell by 1.3%.", "Formation energy: −0.376 eV per atom, with a spread of 0.194, from α-Mn (space group I-43m, taken as ferrimagnetic, unlike the real metal) and Si (space group Fd-3m)."], "on_the_method": {"uncertainty_of_the_calculation": {"formation energy": "0.19 eV per atom"}}}, "run_times": {"this_calculation": ["VASP, BEEF-vdW single point, 2 runs (16 atoms, spin-polarised): 92 s (36 k-points, light settings) and 6.6 min (288 k-points) on 32 vCPUs (AMD EPYC).", "The learned potential PET-OMat, finite-difference Hessian to precondition DFT's relaxation (16 atoms): 8 s on 4 vCPUs (AMD EPYC).", "VASP, BEEF-vdW relaxation (16 atoms, 150 k-points, spin-polarised, 5 steps): 12 min on 32 vCPUs (AMD EPYC).", "VASP, BEEF-vdW single point with its error ensemble, 2 runs (spin-polarised): 5.0 min (16 atoms, 288 k-points) and 30 min (29 atoms, 6×6×6 k-mesh) on 32 vCPUs (AMD EPYC).", "VASP, BEEF-vdW single point with its error ensemble (2 atoms, 8×8×8 k-mesh): 25 s on 16 vCPUs (AMD EPYC).", "Together these used 30 vCPU-hours."]}}